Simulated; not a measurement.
{"formula": "CsMnP", "space_group": "P4/nmm", "property": "band gap", "method": {"name": "HSE06, without phonons or spin–orbit coupling", "program": "dft", "known_error": "In our tests on 44 magnetic insulators of 3d metals, HSE06 missed the measured gap, mostly an edge of absorption, by 0.7 eV on average, and was usually too wide."}, "notes": ["Whether the gap is direct is judged in the zone of the magnetic cell, which is 4 times as large as the crystal's primitive cell and folds its bands.", "The remaining notes are on the crystal's structure and ground state.", "r²SCAN+rVV10 can choose the wrong magnetic order, or give one to a crystal that really has none."], "structure": {"origin_choice": 2, "cell": {"a": 4.222, "c": 8.854}, "sites": [["Cs", "2c", 0.25, 0.25, 0.3483], ["Mn", "2a", 0.75, 0.25, 0], ["P", "2c", 0.25, 0.25, 0.8519]], "relaxed_in": "r²SCAN+rVV10", "starting_structure": "a measured one from the Crystallography Open Database"}, "values": {"band_gap_eV": 1.54, "gap_type": "direct", "least_direct_gap_eV": 1.54}, "ground_state": {"method": "r²SCAN+rVV10", "program": "dft", "energy_above_hull_meV_per_atom": 0, "band_gap_eV": 0.89, "magnetic_order": "antiferromagnetic"}, "run_times": {"this_property": ["HSE06 single point with band energies (24 atoms, 25 k-points, bands at 7 k-points, spin-polarised): 52 s on 32 vCPUs (AMD EPYC)."]}}